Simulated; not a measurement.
{"formula": "Nb2Mn3Fe", "space_group": "P6_3/mmc", "property": "electric field gradients and quadrupole couplings", "method": {"name": "r²SCAN", "program": "dft", "known_error": "In our tests on 74 crystals, none a known magnet or with a U, 83 quadrupole couplings lay typically 10% from the measured ones, but small ones can be far off, and in four salts with nearly degenerate d orbitals Fe's Mössbauer splittings were mostly 1.6 to 3 times too large."}, "notes": ["The gradients are for atoms at rest. Vzz is the tensor's principal value of largest size. A coupling is the size of eQVzz/h, for the isotope's tabulated quadrupole moment Q (Stone, IAEA, INDC(NDS)-0833, 2021).", "The remaining notes are on the crystal's structure and ground state.", "r²SCAN puts the magnetic metals Cr, Fe and Co too low in energy beside many of their compounds, so one that has been made can seem unstable, most of all where that element is among its competing phases.", "r²SCAN can give a metal moments that are too large, or that the real one lacks, and can choose the wrong order."], "caution": "Some of these results are doubtful; see the notes after them.", "structure": {"cell": {"a": 4.912, "c": 7.965}, "sites": [["Nb", "4f", "1/3", "2/3", 0.0657], ["Mn", "6h", 0.8304, 0.6608, 0.25], ["Fe", "2a", 0, 0, 0]], "relaxed_in": "r²SCAN", "starting_structure": "a calculated one from the Open Quantum Materials Database"}, "values": {"sites": {"Nb": {"Vzz_1e21_V_per_m2": 0.98, "asymmetry": 0.29, "Vzz_axis": "at 26° to its shortest bond (to Mn)", "isotope": "93Nb", "quadrupole_coupling_size_MHz": 7.61, "highest_NQR_line_MHz": 1.26}, "Mn": {"Vzz_1e21_V_per_m2": -1.97, "asymmetry": 0.7, "isotope": "55Mn", "quadrupole_coupling_size_MHz": 15.7, "highest_NQR_line_MHz": 4.36}, "Fe": {"Vzz_1e21_V_per_m2": -4.44, "asymmetry": 0.1}}}, "ground_state": {"method": "r²SCAN", "program": "dft", "energy_above_hull_meV_per_atom": 34, "magnetic_order": "antiferromagnetic"}, "notes_on_the_results": {"notes": ["By Löwdin's projections, Nb's d orbitals hold 4.43 electrons, and dxy + dx²−y² − (dxz + dyz)/2 − dz² is −0.04, with z along the axis of Vzz. These counts move charge from anions to cations, so they compare only between sites with like neighbours, and to about 0.03 electron. A positive imbalance makes Vzz more positive, but uneven p orbitals, which aren't counted, often outweigh it.", "At Mn and Fe, a coarser mesh of k-points may change the gradient by up to a quarter, or by 0.04 × 10²¹ V/m² where it is small.", "The gradients are those of the magnetic state, whose order, uneven filling of the orbitals or slight distortion can give a site a gradient or an asymmetry that the structure's symmetry forbids. Where it makes a site's atoms differ, the largest is given. Vzz runs from −1.97 to −0.91 at Mn. An NQR line leaves out the hyperfine field of that order, which would split it.", "The remaining notes are on the crystal's structure and ground state.", "A non-collinear magnetic order, of which none was calculated, is likely to be lower.", "In its magnetic order, a distortion strains the crystal by up to 1.3% and shifts atoms by up to 0.04 Å, which is averaged out in the structure that is given."]}, "run_times": {"this_property": ["r²SCAN single point with electric field gradients, 2 runs (24 atoms, spin-polarised): 73 s (280 k-points) and 2.2 min (576 k-points) on 16 vCPUs (AMD EPYC).", "r²SCAN single point (24 atoms, 280 k-points, spin-polarised): 82 s on 16 vCPUs (AMD EPYC).", "Together these used 76 vCPU-minutes."]}}